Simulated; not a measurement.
{"formula": "Sc13Zr3", "space_group": "Amm2", "property": "magnetic ground state among collinear orders", "method": {"name": "r²SCAN", "program": "dft", "known_error": "On metals with no moment on V to Ni or in an f shell in our tests, it told rightly whether a magnet has a net moment or is an antiferromagnet in 4 of 7, gave moments to 7 of 18 that have no magnetic order, and made weak magnets' moments several times too large. Its competing phases and elements may have used any of our builds. Put on one zero, their energies agreed within 0.13 meV per atom in nine of ten, but about one magnetic run in fifty ended in another state."}, "notes": ["The moments are spins alone, and a site's is that within a sphere whose radius is about 0.4 of its atom's shortest bond.", "A label such as Sc1 counts that element's sites, in the structure's order.", "r²SCAN can give a metal moments that are too large, or that the real one lacks, and can choose the wrong order."], "caution": "Some of these results are doubtful; see the notes after them.", "values": {"magnetic_order": "antiferromagnetic", "kind_of_order_is_decided_in_this_method": true, "net_moment_μB_per_formula_unit": 0.0, "site_moments_μB": {"Sc1": [0.55, -0.55], "Sc2": [0.56, -0.56], "Sc4": [0.09, -0.09], "Sc5": [0.54, -0.54]}, "list_of_orders": [{"order": "parallel spins", "energy_meV_per_magnetic_atom": 0}, {"order": "spins opposed in all of the Sc4–Sc4 pairs at 4.52 Å", "energy_meV_per_magnetic_atom": 3.4}, {"order": "no moments", "energy_meV_per_magnetic_atom": 14.9}]}, "structure": {"cell": {"a": 8.845, "b": 9.44, "c": 9.424}, "sites": [["Sc", "2a", 0, 0, -0.0036], ["Sc", "2a", 0, 0, 0.4896], ["Sc", "2b", 0.5, 0, 0], ["Sc", "4c", 0.2589, 0, 0.7414], ["Sc", "4d", 0, 0.2461, 0.2443], ["Sc", "4e", 0.5, 0.2437, 0.2443], ["Sc", "8f", 0.2539, 0.2481, 0.4928], ["Zr", "2b", 0.5, 0, 0.4835], ["Zr", "4c", 0.2523, 0, 0.2472]], "relaxed_in": "r²SCAN", "starting_structure": "a calculated one from the Alexandria database"}, "ground_state": {"method": "r²SCAN", "program": "dft", "energy_above_hull_meV_per_atom": 73}, "notes_on_the_results": {"notes": ["By their coarse meshes of k-points, the list's energies can be several meV off.", "Another structure of this formula, one built by analogy with a form of Sc₁₃Hf₃, in space group Amm2 too but with its atoms arranged differently, lies 66 meV per atom below the crystal.", "Spins are parallel out to 7.49 Å, and opposed in all of the Sc1–Sc1 pairs at 8.85 Å and in all of the Sc2–Sc2 pairs at 8.85 Å. The spins form alternating (100) layers, 8.8 Å apart.", "This is the lowest state found from 11 collinear starts. The list's distances and energies, per magnetic atom, are from rougher runs with fewer k-points, on the structure relaxed from parallel spins. With the two compared states relaxed and with the full k-points, this state lies 18.5 meV per magnetic atom below parallel spins. The atoms that count as magnetic here are 31% of the Sc.", "This order ends lower than any in the list, after a relaxation that strains the crystal by up to 3.6% and shifts atoms by up to 0.05 Å."]}}